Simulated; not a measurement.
{"formula": "ScSbO4", "space_group": "I4_1md", "property": "elastic stiffness", "method": {"name": "r²SCAN, from the stresses under strains of about 1% with the atoms relaxed, at 0 K", "program": "dft", "known_error": "In our tests of r²SCAN on semiconductors and insulators without moments, the bulk modulus was typically 6% from the measured one (167 crystals), and the shear modulus 4%, mostly too high (57)."}, "notes": ["The constants are the independent ones, in Voigt's notation, with x along a and y in the plane of a and b.", "The first three moduli are a polycrystal's, as Hill's means of Reuss's and Voigt's bounds, and they give the sound speeds and the Debye temperature. The hydrostatic bulk modulus is a single crystal's, in the limit of zero pressure. The minimum conductivity is Cahill's estimate of what vibrations alone would carry in the same solid fully disordered, at high temperature, and isn't the crystal's.", "An elastically stable crystal can still have unstable vibrations.", "The values leave out spin–orbit coupling.", "The remaining notes are on the crystal's structure and ground state.", "The gap in r²SCAN is typically 20 to 30% too narrow, by our tests."], "caution": "Some of these results are doubtful; see the notes after them.", "structure": {"cell": {"a": 6.675, "c": 6.382}, "sites": [["Sc", "4a", 0, 0, 0], ["Sb", "4a", 0, 0, 0.4827], ["O", "8b", 0, 0.1926, 0.7264], ["O", "8b", 0, 0.1941, 0.2566]], "relaxed_in": "r²SCAN", "starting_structure": "a calculated one from the Open Quantum Materials Database"}, "values": {"bulk_modulus_GPa": 192, "shear_modulus_GPa": 95.2, "young_modulus_GPa": 245, "poisson_ratio": 0.29, "elastically_stable": true, "elastic_constants_GPa": {"C11": 415, "C12": 4.7, "C13": 127, "C33": 396, "C44": 101, "C66": 33.5}, "density_g_per_cm3": 5.39, "hydrostatic_bulk_modulus_GPa": 190, "bulk_modulus_bounds_GPa": [190, 194], "shear_modulus_bounds_GPa": [79.0, 111], "universal_anisotropy_index": 2.1, "bulk_over_shear_modulus": 2.02, "young_moduli_along_x_y_z_GPa": [371, 371, 319], "linear_compressibilities_along_x_y_z_per_TPa": [2.01, 2.01, 1.24], "longitudinal_sound_speed_km_per_s": 7.69, "transverse_sound_speed_km_per_s": 4.2, "mean_sound_speed_km_per_s": 4.69, "debye_temperature_K": 612, "minimum_lattice_thermal_conductivity_W_per_m_K": 1.7}, "ground_state": {"method": "r²SCAN", "program": "dft", "energy_above_hull_meV_per_atom": 23, "magnetic_order": "none"}, "notes_on_the_results": {"notes": ["The crystal is so anisotropic that its polycrystal's shear modulus, and what follows from that, is only a rough guide.", "The remaining notes are on the crystal's structure and ground state.", "The crystal lies 23 meV per atom above another structure of this formula, one from OQMD in space group P2_1/c."]}, "run_times": {"this_property": ["r²SCAN relaxation in a fixed cell for the elastic constants, 2 runs (12 atoms, 5×5×5 k-mesh, 5 steps): 12 to 14 s each on 16 vCPUs (AMD EPYC).", "r²SCAN relaxation in a fixed cell for the elastic constants, 3 runs (12 atoms, 5×5×5 k-mesh): from 11 s (1 step) to 28 s (5 steps) on 4 vCPUs (Intel Xeon), summing to 66 s.", "Together these used 11 vCPU-minutes."]}}